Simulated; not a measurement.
{"formula": "Y6RhAu5", "space_group": "Immm", "property": "electric field gradients and quadrupole couplings", "method": {"name": "r²SCAN", "program": "dft", "known_error": "In our tests on 74 crystals, 83 quadrupole couplings of various elements lay typically 10% from the measured ones, and within 25% four times in five, though small ones can be far off."}, "notes": ["Spin–orbit coupling is left out, which can move the gradients at and beside Au. In our tests it moved some heavy elements' by next to nothing, and Bi's in Bi₂Se₃ by over half."], "caution": "Some of these results are doubtful; see the notes after them.", "structure": {"cell": {"a": 5.021, "b": 7.166, "c": 15.043}, "sites": [["Y", "4g", 0, 0.2423, 0], ["Y", "8l", 0, 0.2542, 0.3364], ["Rh", "2b", 0, 0.5, 0.5], ["Au", "2c", 0.5, 0.5, 0], ["Au", "4i", 0, 0, 0.1673], ["Au", "4j", 0.5, 0, 0.3355]], "relaxed_in": "r²SCAN", "starting_structure": "a calculated one from the Alexandria database"}, "values": {"sites": null}, "ground_state": {"method": "r²SCAN", "program": "dft", "energy_above_hull_meV_per_atom": 45, "magnetic_order": "none"}, "notes_on_the_results": {"notes": ["The gradients are for atoms at rest. Vzz is the tensor's principal value of largest size, in 10²¹ V/m², and η its asymmetry. C_Q is the size of eQVzz/h, for ¹⁹⁷Au, which has spin 3/2 and Q = +547 mb (Stone, IAEA, INDC(NDS)-0833, 2021). A site's number counts its element's sites in the structure's order. None is given as a value, since a gradient at Au didn't settle.", "The gradient at Au1 didn't settle, since its Vzz of about +0.13 changes by 0.67 on a coarser mesh of k-points.", "The gradient at Au2 didn't settle, since its Vzz of about −1.00 changes by 1.40 on a coarser mesh of k-points.", "The gradient at Au3 didn't settle, since its Vzz of about −0.93 changes by 1.32 on a coarser mesh of k-points.", "Vzz at other sites: Y1 +0.86, Y2 −0.77, Rh −0.75. Vzz at Y2 and Rh is unsure, since it changes much with the k-points.", "At another element's site that isn't called unsure, a coarser mesh of k-points may change the gradient by up to a quarter, or by 0.04 × 10²¹ V/m² where it is small."]}, "run_times": {"this_property": ["r²SCAN single point with electric field gradients (12 atoms, 648 k-points, 800 eV cutoff): 41 s on 16 vCPUs (AMD EPYC).", "r²SCAN single point with electric field gradients (12 atoms, 320 k-points, 800 eV cutoff): 73 s on 4 vCPUs (AMD EPYC).", "Together these used 16 vCPU-minutes."]}}